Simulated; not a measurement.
{"material": "CuZn(110) on TaN-ended TaN(0001) (ε-TaN structure)", "family": "metal films on conducting carbides and nitrides", "design": {"metal": "CuZn(110)", "substrate": "epsilon-TaN(0001):TaN"}, "interface": "CuZn(110) on TaN-ended TaN(0001) (ε-TaN structure)", "metal_structure": "caesium chloride", "model": "A clean film on a clean face, at 0 K. It is strained to a common cell with at least six of its atoms to a layer, and never to a smaller one or a multiple of that, even where the two lattices match, so it usually meets the face at many different sites. The work of adhesion is the work to part them, or twice the metal's surface energy if that is less. The contact angle follows from it by the Young–Dupré equation.", "method": "r²SCAN+rVV10 with PAW at 450 eV, in the DFT code. The learned potential PET-MAD searched for the face's reconstruction and the film's placing, and DFT relaxed the lowest that it found, with the ceramic's lower half held and the film's outer layers rigid. There is no dipole correction. Each material's crystal and surface energy, and an insulator's band edges, were calculated once beforehand, and aren't among this design's timed runs.", "check_against_measurements": {"summary": "The work of adhesion was compared with published wetting, mostly read at second hand (Samsonov 1980, Xiao 1996, Nicholas 1998, Frage 2002, and others). Nearly all is of liquid drops, whose works were divided by 0.78, the median ratio of the liquids' measured tensions to the calculated surface energies. Only six pairs on these crystals were scored, too few for a verdict. Changes between Ag, Cu, Co and Ni on TiN were 0.89 J/m² off, against 1.68 for predicting none. The one change of substrate was 2.7 J/m² off, against a single doubtful angle for Co on ZrN, so the least change is supported only for a change of metal. On TiN and TiC, Ag, Cu, Co and Sn came out 0.5 to 1.2 J/m² too high. Pairs that reacted in the laboratory or were disputed were left out, though some are allowed here, such as Co on TiC. The angle was not scored, and the height is unchecked. Those six are all on the rock salt structure. Two that were found later, Cu on Mo₂C and Ag on Ti₂SnC, were missed by 0.1 and 0.2 J/m². The second was calculated to wet fully, so its value is just twice silver's surface energy. The other structures are unchecked, as are films of Sb, Bi and compounds.", "properties": {"work of adhesion": {"bar": "missed, with an error in a change of 1.30 J/m² where at most 0.45 was allowed, on 4 independent changes where 8 were needed", "least_change_taken_as_resolved": "1.5 J/m²"}}}, "warnings": ["This face's ending names its highest atoms, or an ionic crystal's highest cation, which needn't make up its whole outer plane.", "The film is perfectly ordered, and none of its elements is let gather at a face. Its contact angle is only formal."], "caution": "Some of these results are doubtful; see the notes after them.", "work_of_adhesion_J_per_m2": 2.0, "work_to_part_J_per_m2": 2.0, "work_to_part_before_sides_relax_J_per_m2": 2.66, "work_to_part_by_PET_MAD_J_per_m2": 1.59, "given_back_as_sides_relax_J_per_m2": {"film": 0.37, "ceramic": 0.29}, "contact_angle_degrees": 76, "metal_surface_energy_J_per_m2": 1.61, "ceramic_surface_energy_mean_of_both_faces_J_per_m2": 3.96, "first_layer_above_highest_ceramic_atom_angstrom": 2.09, "first_layer_to_nearest_ceramic_atom": {"Cu–Ta": {"least_angstrom": 2.57, "mean_angstrom": 2.98, "film_atoms": 10, "film_atoms_near_the_least": 3, "near_means_within_angstrom": 0.35}, "Cu–N": {"least_angstrom": 1.98, "mean_angstrom": 2.37, "film_atoms": 10, "film_atoms_near_the_least": 7, "near_means_within_angstrom": 0.35}, "Zn–Ta": {"least_angstrom": 2.59, "mean_angstrom": 3.04, "film_atoms": 10, "film_atoms_near_the_least": 3, "near_means_within_angstrom": 0.35}, "Zn–N": {"least_angstrom": 2.01, "mean_angstrom": 2.26, "film_atoms": 10, "film_atoms_near_the_least": 8, "near_means_within_angstrom": 0.35}}, "in_the_top_angstrom_of_a_cell_of_the_bare_face": "1 Ta and 3 N", "area_angstrom2": 116.6, "film_principal_strains": [0.0348, -0.0567], "angle_as_laid_between_film_shortest_in_plane_bond_and_face_shortest_repeat_degrees": 0.0, "k_mesh": [5, 1, 1], "crystals": ["TaN is indexed in P-62m, with a = 5.189 Å, c = 2.904 Å, as DFT relaxed it. It started from the Crystallography Open Database's entry 2106407, which PET-MAD relaxed first.", "CuZn is indexed in Pm-3m, with a = 2.906 Å, as DFT relaxed it. It started from the Crystallography Open Database's entry 9008814, which PET-MAD relaxed first."], "structure_relaxed_by_PET_MAD": {"cell_angstrom": [[5.189, 0.0, 0.0], [2.594, 22.469, 0.0], [0.0, 0.0, 26.703]], "elements": ["Ta", "Ta", "Ta", "Ta", "Ta", "N", "N", "N", "N", "N", "N", "N", "N", "N", "N", "N", "N", "N", "N", "N", "Ta", "Ta", "Ta", "Ta", "Ta", "Ta", "Ta", "Ta", "Ta", "Ta", "Ta", "Ta", "Ta", "Ta", "Ta", "N", "N", "N", "N", "N", "N", "N", "N", "N", "N", "N", "N", "N", "N", "N", "Ta", "Ta", "Ta", "Ta", "Ta", "Ta", "Ta", "Ta", "Ta", "Ta", "Ta", "Ta", "Ta", "Ta", "Ta", "N", "N", "N", "N", "N", "N", "N", "N", "N", "N", "N", "N", "N", "N", "N", "Ta", "Ta", "Ta", "Ta", "Ta", "Ta", "Ta", "Ta", "Ta", "Ta", "Zn", "Zn", "Zn", "Zn", "Zn", "Zn", "Zn", "Zn", "Zn", "Zn", "Cu", "Cu", "Cu", "Cu", "Cu", "Cu", "Cu", "Cu", "Cu", "Cu", "Zn", "Zn", "Zn", "Zn", "Zn", "Zn", "Zn", "Zn", "Zn", "Zn", "Cu", "Cu", "Cu", "Cu", "Cu", "Cu", "Cu", "Cu", "Cu", "Cu", "Zn", "Zn", "Zn", "Zn", "Zn", "Zn", "Zn", "Zn", "Zn", "Zn", "Cu", "Cu", "Cu", "Cu", "Cu", "Cu", "Cu", "Cu", "Cu", "Cu", "Zn", "Zn", "Zn", "Zn", "Zn", "Zn", "Zn", "Zn", "Zn", "Zn", "Cu", "Cu", "Cu", "Cu", "Cu", "Cu", "Cu", "Cu", "Cu", "Cu"], "positions_angstrom": [[2.583, 13.479, 12.672], [5.219, 17.972, 12.723], [5.186, 0.004, 12.746], [2.558, 4.487, 12.754], [5.18, 8.987, 12.7], [4.558, 13.478, 12.647], [7.187, 17.976, 12.607], [1.964, -0.013, 12.647], [4.509, 4.497, 12.645], [1.968, 8.982, 12.637], [4.195, 10.689, 12.614], [6.81, 15.198, 12.624], [4.232, 19.668, 12.677], [4.179, 1.707, 12.687], [1.601, 6.194, 12.622], [1.601, 11.764, 12.649], [4.215, 16.282, 12.614], [6.824, 20.763, 12.651], [1.582, 2.779, 12.644], [4.194, 7.278, 12.667], [2.584, 10.484, 11.307], [5.196, 14.975, 11.309], [2.62, 19.478, 11.32], [2.588, 1.49, 11.328], [5.173, 5.991, 11.323], [5.188, 11.985, 11.311], [2.605, 16.475, 11.297], [5.2, 20.963, 11.332], [5.163, 2.991, 11.333], [2.589, 7.492, 11.314], [2.595, 13.48, 9.765], [5.197, 17.978, 9.765], [0.001, 0.005, 9.779], [2.584, 4.49, 9.771], [5.187, 8.986, 9.767], [4.617, 13.483, 9.81], [7.217, 17.981, 9.811], [2.02, -0.004, 9.821], [4.6, 4.494, 9.82], [2.018, 8.988, 9.808], [4.178, 10.735, 9.81], [6.776, 15.23, 9.803], [4.19, 19.724, 9.813], [4.172, 1.75, 9.817], [1.581, 6.239, 9.816], [1.58, 11.731, 9.806], [4.186, 16.229, 9.808], [6.782, 20.724, 9.82], [1.576, 2.742, 9.823], [4.174, 7.237, 9.812], [2.594, 10.486, 8.369], [5.189, 14.979, 8.369], [2.594, 19.473, 8.369], [2.594, 1.498, 8.369], [5.189, 5.992, 8.369], [5.189, 11.984, 8.369], [2.594, 16.477, 8.369], [5.189, 20.971, 8.369], [5.189, 2.996, 8.369], [2.594, 7.49, 8.369], [2.594, 13.482, 6.877], [5.189, 17.976, 6.877], [5.189, 0.001, 6.877], [2.594, 4.494, 6.877], [5.189, 8.988, 6.877], [4.623, 13.482, 6.921], [7.217, 17.976, 6.921], [2.028, 0.001, 6.921], [4.623, 4.495, 6.921], [2.028, 8.988, 6.921], [4.174, 10.745, 6.923], [6.769, 15.239, 6.923], [4.174, 19.732, 6.923], [4.174, 1.757, 6.923], [1.58, 6.251, 6.923], [1.58, 11.725, 6.92], [4.174, 16.219, 6.92], [6.768, 20.713, 6.92], [1.58, 2.737, 6.92], [4.174, 7.231, 6.92], [2.595, 10.487, 5.5], [5.19, 14.981, 5.5], [2.595, 19.475, 5.5], [2.595, 1.499, 5.5], [5.19, 5.993, 5.5], [5.187, 11.984, 5.5], [2.592, 16.478, 5.5], [5.187, 20.972, 5.5], [5.187, 2.997, 5.5], [2.592, 7.49, 5.5], [7.608, 13.471, 15.231], [9.151, 11.131, 14.646], [7.831, 17.909, 14.599], [9.272, 15.766, 14.686], [11.902, 20.287, 14.733], [9.008, 24.783, 14.63], [10.264, 22.369, 14.715], [9.158, 29.23, 14.608], [12.424, 27.022, 14.831], [13.151, 31.503, 15.282], [10.194, 13.429, 14.635], [6.542, 11.3, 14.653], [10.635, 17.832, 15.247], [6.632, 15.618, 14.589], [9.308, 19.949, 14.8], [11.622, 24.573, 14.763], [7.801, 22.52, 15.29], [11.751, 29.447, 14.704], [9.838, 27.02, 15.288], [10.318, 31.497, 14.616], [8.342, 14.723, 17.096], [11.57, 12.492, 17.04], [10.442, 19.211, 17.152], [6.902, 16.822, 16.999], [8.81, 21.333, 17.098], [10.816, 25.881, 17.077], [12.211, 23.755, 17.175], [11.954, 30.536, 17.139], [8.38, 28.27, 17.01], [10.405, 32.785, 16.846], [9.139, 12.461, 16.848], [13.0, 32.846, 17.202], [9.462, 16.885, 17.132], [10.776, 14.748, 16.685], [7.836, 19.107, 16.831], [9.654, 23.668, 16.861], [11.357, 21.469, 16.955], [11.008, 28.35, 16.949], [13.419, 25.842, 16.845], [9.44, 30.514, 17.012], [7.366, 13.593, 19.148], [9.182, 11.346, 19.148], [8.923, 18.087, 19.148], [10.739, 15.84, 19.148], [12.295, 20.334, 19.148], [8.663, 24.827, 19.148], [10.479, 22.58, 19.148], [10.22, 29.321, 19.148], [12.036, 27.074, 19.148], [13.593, 31.568, 19.148], [9.96, 13.593, 19.148], [6.588, 11.346, 19.148], [11.517, 18.087, 19.148], [8.144, 15.84, 19.148], [9.701, 20.334, 19.148], [11.258, 24.827, 19.148], [7.885, 22.58, 19.148], [12.814, 29.321, 19.148], [9.442, 27.074, 19.148], [10.998, 31.568, 19.148], [9.052, 14.716, 21.203], [10.868, 12.469, 21.203], [10.609, 19.21, 21.203], [7.236, 16.963, 21.203], [8.793, 21.457, 21.203], [10.35, 25.951, 21.203], [12.166, 23.704, 21.203], [11.906, 30.445, 21.203], [8.533, 28.198, 21.203], [10.09, 32.692, 21.203], [8.274, 12.469, 21.204], [12.685, 32.691, 21.204], [9.831, 16.963, 21.204], [11.647, 14.716, 21.204], [8.014, 19.21, 21.204], [9.571, 23.704, 21.204], [11.387, 21.457, 21.204], [11.128, 28.198, 21.204], [12.944, 25.951, 21.204], [9.312, 30.445, 21.204]]}, "structure_relaxed_by_DFT": {"cell_angstrom": [[5.189, 0.0, 0.0], [2.594, 22.469, 0.0], [0.0, 0.0, 26.703]], "elements": ["Ta", "Ta", "Ta", "Ta", "Ta", "N", "N", "N", "N", "N", "N", "N", "N", "N", "N", "N", "N", "N", "N", "N", "Ta", "Ta", "Ta", "Ta", "Ta", "Ta", "Ta", "Ta", "Ta", "Ta", "Ta", "Ta", "Ta", "Ta", "Ta", "N", "N", "N", "N", "N", "N", "N", "N", "N", "N", "N", "N", "N", "N", "N", "Ta", "Ta", "Ta", "Ta", "Ta", "Ta", "Ta", "Ta", "Ta", "Ta", "Ta", "Ta", "Ta", "Ta", "Ta", "N", "N", "N", "N", "N", "N", "N", "N", "N", "N", "N", "N", "N", "N", "N", "Ta", "Ta", "Ta", "Ta", "Ta", "Ta", "Ta", "Ta", "Ta", "Ta", "Zn", "Zn", "Zn", "Zn", "Zn", "Zn", "Zn", "Zn", "Zn", "Zn", "Cu", "Cu", "Cu", "Cu", "Cu", "Cu", "Cu", "Cu", "Cu", "Cu", "Zn", "Zn", "Zn", "Zn", "Zn", "Zn", "Zn", "Zn", "Zn", "Zn", "Cu", "Cu", "Cu", "Cu", "Cu", "Cu", "Cu", "Cu", "Cu", "Cu", "Zn", "Zn", "Zn", "Zn", "Zn", "Zn", "Zn", "Zn", "Zn", "Zn", "Cu", "Cu", "Cu", "Cu", "Cu", "Cu", "Cu", "Cu", "Cu", "Cu", "Zn", "Zn", "Zn", "Zn", "Zn", "Zn", "Zn", "Zn", "Zn", "Zn", "Cu", "Cu", "Cu", "Cu", "Cu", "Cu", "Cu", "Cu", "Cu", "Cu"], "positions_angstrom": [[2.593, 13.48, 12.568], [5.227, 17.983, 12.593], [5.188, 0.01, 12.606], [2.562, 4.479, 12.59], [5.201, 8.987, 12.576], [4.579, 13.481, 12.62], [7.223, 17.982, 12.59], [1.996, -0.013, 12.627], [4.54, 4.496, 12.628], [2.008, 8.979, 12.598], [4.198, 10.707, 12.598], [6.809, 15.214, 12.585], [4.224, 19.69, 12.636], [4.17, 1.73, 12.652], [1.597, 6.214, 12.602], [1.605, 11.752, 12.606], [4.21, 16.27, 12.601], [6.813, 20.745, 12.626], [1.566, 2.754, 12.615], [4.207, 7.265, 12.626], [2.595, 10.483, 11.313], [5.199, 14.978, 11.319], [2.619, 19.484, 11.322], [2.585, 1.49, 11.331], [5.182, 5.983, 11.326], [5.197, 11.985, 11.318], [2.611, 16.478, 11.301], [5.204, 20.964, 11.332], [5.165, 2.994, 11.331], [2.604, 7.483, 11.317], [2.596, 13.481, 9.76], [5.202, 17.978, 9.764], [0.001, 0.005, 9.777], [2.581, 4.487, 9.769], [5.193, 8.986, 9.76], [4.629, 13.482, 9.806], [7.233, 17.98, 9.801], [2.033, -0.003, 9.81], [4.614, 4.492, 9.81], [2.036, 8.984, 9.801], [4.176, 10.746, 9.803], [6.772, 15.241, 9.8], [4.183, 19.734, 9.807], [4.165, 1.761, 9.811], [1.576, 6.251, 9.806], [1.58, 11.72, 9.8], [4.183, 16.218, 9.8], [6.775, 20.713, 9.809], [1.568, 2.727, 9.81], [4.176, 7.227, 9.808], [2.594, 10.486, 8.369], [5.189, 14.979, 8.369], [2.594, 19.473, 8.369], [2.594, 1.498, 8.369], [5.189, 5.992, 8.369], [5.189, 11.984, 8.369], [2.594, 16.477, 8.369], [5.189, 20.971, 8.369], [5.189, 2.996, 8.369], [2.594, 7.49, 8.369], [2.594, 13.482, 6.877], [5.189, 17.976, 6.877], [5.189, 0.001, 6.877], [2.594, 4.494, 6.877], [5.189, 8.988, 6.877], [4.623, 13.482, 6.921], [7.217, 17.976, 6.921], [2.028, 0.001, 6.921], [4.623, 4.495, 6.921], [2.028, 8.988, 6.921], [4.174, 10.745, 6.923], [6.769, 15.239, 6.923], [4.174, 19.732, 6.923], [4.174, 1.757, 6.923], [1.58, 6.251, 6.923], [1.58, 11.725, 6.92], [4.174, 16.219, 6.92], [6.768, 20.713, 6.92], [1.58, 2.737, 6.92], [4.174, 7.231, 6.92], [2.595, 10.487, 5.5], [5.19, 14.981, 5.5], [2.595, 19.475, 5.5], [2.595, 1.499, 5.5], [5.19, 5.993, 5.5], [5.187, 11.984, 5.5], [2.592, 16.478, 5.5], [5.187, 20.972, 5.5], [5.187, 2.997, 5.5], [2.592, 7.49, 5.5], [7.536, 13.47, 15.144], [9.168, 11.093, 14.593], [7.87, 17.925, 14.526], [9.327, 15.79, 14.597], [11.931, 20.303, 14.641], [8.989, 24.764, 14.542], [10.243, 22.367, 14.613], [9.253, 29.232, 14.544], [12.379, 27.004, 14.684], [13.207, 31.515, 15.18], [10.115, 13.412, 14.621], [6.566, 11.317, 14.579], [10.694, 17.84, 15.145], [6.689, 15.627, 14.523], [9.351, 19.929, 14.71], [11.614, 24.551, 14.675], [7.793, 22.53, 15.184], [11.858, 29.489, 14.629], [9.765, 26.99, 15.162], [10.339, 31.483, 14.558], [8.406, 14.755, 16.929], [11.39, 12.482, 16.891], [10.436, 19.244, 17.004], [6.94, 16.838, 16.874], [8.798, 21.339, 16.95], [10.813, 25.878, 16.901], [12.192, 23.753, 17.045], [11.861, 30.529, 16.967], [8.239, 28.264, 16.803], [10.257, 32.76, 16.757], [8.952, 12.424, 16.787], [12.86, 32.83, 17.068], [9.492, 16.916, 16.994], [10.829, 14.782, 16.613], [7.822, 19.119, 16.733], [9.636, 23.679, 16.741], [11.341, 21.491, 16.823], [10.886, 28.347, 16.798], [13.388, 25.838, 16.719], [9.348, 30.469, 16.927], [7.342, 13.602, 18.989], [9.158, 11.355, 18.989], [8.899, 18.096, 18.989], [10.715, 15.849, 18.989], [12.272, 20.343, 18.989], [8.639, 24.836, 18.989], [10.455, 22.59, 18.989], [10.196, 29.33, 18.989], [12.012, 27.083, 18.989], [13.569, 31.577, 18.989], [9.936, 13.602, 18.989], [6.564, 11.355, 18.989], [11.493, 18.096, 18.989], [8.12, 15.849, 18.989], [9.677, 20.343, 18.989], [11.234, 24.836, 18.989], [7.861, 22.59, 18.989], [12.79, 29.33, 18.989], [9.418, 27.083, 18.989], [10.974, 31.577, 18.989], [9.028, 14.725, 21.044], [10.844, 12.478, 21.044], [10.585, 19.219, 21.044], [7.212, 16.972, 21.044], [8.769, 21.466, 21.044], [10.326, 25.96, 21.044], [12.142, 23.713, 21.044], [11.882, 30.454, 21.044], [8.51, 28.207, 21.044], [10.066, 32.701, 21.044], [8.25, 12.478, 21.044], [12.661, 32.701, 21.044], [9.807, 16.972, 21.044], [11.623, 14.725, 21.044], [7.991, 19.219, 21.044], [9.547, 23.713, 21.044], [11.364, 21.466, 21.044], [11.104, 28.207, 21.044], [12.92, 25.96, 21.044], [9.288, 30.454, 21.044]]}, "notes_on_the_results": {"warnings": ["The first layer's atoms have moved sideways against one another by 0.6 Å in rms, so that layer has turned or rearranged under the rest of the film, and the results are for that structure. In PET-MAD this placing takes 1.59 J/m² to part, against a median of 1.59 for all 16."]}, "run_times": ["search of a film's placings with PET-MAD (170 atoms): 331 s on 16 vCPUs (AMD EPYC).", "r²SCAN+rVV10 relaxation of a slab, 5 runs (80 to 170 atoms): 39 to 835 s each on 16 vCPUs (AMD EPYC, Intel Xeon)."]}